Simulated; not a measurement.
{"formula": "YHfSn", "space_group": "P4/nmm", "property": "a calculation that gave no result", "of": {"calculation": "magnetocrystalline anisotropy", "settings": {"functional": "r2SCAN", "self-consistent": false}}, "method": {"name": "magnetocrystalline anisotropy, for the crystal as relaxed in r²SCAN", "program": "dft"}, "caution": "The crystal's structure or ground state is in some doubt; see the notes after the results.", "structure": {"origin_choice": 2, "cell": {"a": 4.356, "c": 8.166}, "sites": [["Y", "2c", 0.25, 0.25, 0.3383], ["Hf", "2a", 0.75, 0.25, 0], ["Sn", "2c", 0.25, 0.25, 0.7353]], "relaxed_in": "r²SCAN", "starting_structure": "a calculated one from the Open Quantum Materials Database"}, "ground_state": {"method": "r²SCAN", "program": "dft", "energy_above_hull_meV_per_atom": 17, "magnetic_order": "ferromagnetic", "kind_of_order_is_decided_in_this_method": false}, "notes_on_the_results": {"notes": ["The anisotropy is not settled, since the spins' response to spin–orbit coupling could not be solved.", "The remaining notes are on the crystal's structure and ground state.", "The magnetic order is undecided, since the lowest states are too close to rank with confidence. DFT often gives a metal weak moments that the real one lacks, so this one's may not be real."]}, "run_times": {"this_calculation": ["r²SCAN single point with force-theorem magnetic anisotropy, stopped by an error (6 atoms, 405 k-points, spin-polarised): 29 s on 16 vCPUs (AMD EPYC)."]}}